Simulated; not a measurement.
{"formula": "Ce8Sb2S15", "space_group": "I4_1cd", "property": "a calculation that gave no result", "of": "relaxed structure and ground state", "method": {"name": "r²SCAN", "program": "dft", "in_general": "The crystal is relaxed with density functional theory in a plane-wave PAW code, using r²SCAN, a meta-GGA functional, with spin. DFT starts from a learned potential's guess (PET-MAD or PET-OMat) where that lies near the starting structure, and from the starting structure too where the guess goes far. A few collinear magnetic orders are tried wherever a moment survives, and the relaxation keeps the starting symmetry unless such an order lowers it. All this is at 0 K, for perfectly ordered crystals, without zero-point energy, spin–orbit coupling, a Hubbard U or long-range dispersion forces."}, "notes": ["Its times may leave out other runs that it had begun."], "structure": {"relaxed_in": null, "starting_structure": "a measured one from the Crystallography Open Database", "before_relaxation": {"space_group": "I4_1cd", "cell": {"a": 15.787, "c": 19.799}, "sites": [["Ce", "16b", 0.0189, 0.1498, 0], ["Ce", "16b", 0.0196, 0.3455, 0.8804], ["Ce", "16b", 0.1383, 0.2067, 0.248], ["Ce", "16b", 0.1424, 0.3506, 0.0671], ["Sb", "16b", 0.1028, 0.2844, 0.6651], ["S", "8a", 0, 0, 0.0689], ["S", "16b", 0.0235, 0.1714, 0.3612], ["S", "16b", 0.0267, 0.3267, 0.5164], ["S", "16b", 0.0367, 0.3487, 0.1914], ["S", "16b", 0.038, 0.1475, 0.6945], ["S", "16b", 0.1569, 0.1666, 0.1011], ["S", "16b", 0.1589, 0.2464, 0.9411], ["S", "16b", 0.1606, 0.3267, 0.7778]]}}, "notes_on_the_results": {"notes": ["The electrons settled in another state when the bands were calculated."]}, "run_times": {"this_calculation": ["The learned potential PET-MAD, first guess at the structure, which DFT may not use (100 atoms): 19 s on 4 vCPUs (AMD EPYC).", "r²SCAN single point, with its SCF unconverged, 123 runs (100 atoms, spin-polarised): from 13 min (2×2×2 k-mesh, light settings) to 3.6 h (32 k-points) on 16 vCPUs, summing to 108 h.", "r²SCAN single point, 55 runs (100 atoms, spin-polarised): from 1.8 h to 16 h (both of those: 2×2×2 k-mesh, light settings) on 32 vCPUs, summing to 249 h.", "r²SCAN single point (100 atoms, 2×2×2 k-mesh, light settings): 9.2 min on 16 vCPUs (Intel Xeon).", "r²SCAN relaxation, with its SCF unconverged (100 atoms, 2×2×2 k-mesh, spin-polarised): 26 min on 16 vCPUs (AMD EPYC).", "r²SCAN relaxation (100 atoms, 2×2×2 k-mesh, spin-polarised, 8 steps): 3.6 h on 32 vCPUs (AMD EPYC).", "r²SCAN single point, out of memory, 35 runs (100 atoms, 2×2×2 k-mesh, spin-polarised, light settings): 2 to 4 s each on 32 vCPUs (Intel Xeon), summing to 89 s.", "r²SCAN single point with band energies, with its SCF unconverged, 6 runs (100 atoms, 16 k-points, bands at 52 k-points, spin-polarised): 93 min to 3.5 h each on 16 vCPUs, summing to 15 h.", "r²SCAN single point with band energies, 3 runs (100 atoms, 16 k-points, bands at 52 k-points, spin-polarised): 3.2 to 5.4 h each on 32 vCPUs (AMD EPYC), summing to 14 h.", "Together these used 10491 vCPU-hours."]}}